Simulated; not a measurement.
{"formula": "K3NaH4", "space_group": "Cmmm", "property": "electric field gradients and quadrupole couplings", "method": {"name": "r²SCAN", "program": "dft", "known_error": "In our tests on 74 crystals, 83 quadrupole couplings of various elements lay typically 10% from the measured ones, and within 25% four times in five, though small ones can be far off."}, "notes": ["The gradients are for atoms at rest. Vzz is the tensor's principal value of largest size. A coupling is the size of eQVzz/h, for the isotope's tabulated quadrupole moment Q (Stone, IAEA, INDC(NDS)-0833, 2021). A site's number counts its element's sites in the structure's order.", "Our tests had no ²H.", "The remaining notes are on the crystal's structure and ground state.", "The gap in r²SCAN is typically 20 to 30% too narrow, by our tests."], "caution": "Some of these results are doubtful; see the notes after them.", "structure": {"cell": {"a": 7.746, "b": 10.899, "c": 3.865}, "sites": [["K", "2a", 0, 0, 0], ["K", "4f", 0.25, 0.25, 0.5], ["Na", "2b", 0.5, 0, 0], ["H", "4h", 0.2663, 0, 0.5], ["H", "4i", 0, 0.2621, 0]], "relaxed_in": "r²SCAN", "starting_structure": "a calculated one from the Alexandria database"}, "values": {"sites": {"K1": {"Vzz_1e21_V_per_m2": -0.84, "asymmetry": 0.29, "isotope": "39K", "quadrupole_coupling_size_MHz": 1.22, "highest_NQR_line_MHz": 0.62}, "K2": {"Vzz_1e21_V_per_m2": -1.15, "asymmetry": 0.86, "isotope": "39K", "quadrupole_coupling_size_MHz": 1.68, "highest_NQR_line_MHz": 0.934}, "Na": {"Vzz_1e21_V_per_m2": 0.27, "asymmetry": 0.29, "Vzz_axis": "along a", "isotope": "23Na", "quadrupole_coupling_size_MHz": 0.673, "highest_NQR_line_MHz": 0.341}, "H1": {"Vzz_1e21_V_per_m2": 0.035, "asymmetry": 0.06, "isotope": "2H", "quadrupole_coupling_size_MHz": 0.0024, "highest_NQR_line_MHz": 0.0019}, "H2": {"Vzz_1e21_V_per_m2": -0.028, "asymmetry": 0.01, "isotope": "2H", "quadrupole_coupling_size_MHz": 0.0019, "highest_NQR_line_MHz": 0.0015}}}, "ground_state": {"method": "r²SCAN", "program": "dft", "energy_above_hull_meV_per_atom": 30, "magnetic_order": "none"}, "notes_on_the_results": {"notes": ["Where the asymmetry is near 1, Vzz's sign and axis say little."]}, "run_times": {"this_property": ["r²SCAN single point with electric field gradients (8 atoms, 240 k-points): 7 s on 4 vCPUs (Intel Xeon)."]}}